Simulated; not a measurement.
{"formula": "InGa2AlSe6", "space_group": "C2/c", "property": "refractive index and optical absorption", "method": {"name": "r²SCAN+rVV10 by independent particles, moved to HSE06's gap, without excitons, local fields, phonons or spin–orbit coupling", "program": "dft", "known_error": "In our tests on 54 crystals with direct gaps over 1.2 eV, it missed the refractive index measured below the gap by 3% on average, while Abbe numbers were about a quarter too high, and absorption near the edge was often only half the measured."}, "notes": ["The onsets share the error of HSE06's gap. In our tests on 150 semiconductors to which it gave 1 to 4 eV, HSE06 missed the measured gap by 0.3 eV on average, and was up to about 1 eV too narrow in ionic ones."], "caution": "The crystal's structure or ground state is in some doubt; see the notes after the results.", "structure": {"cell": {"a": 12.575, "b": 11.524, "c": 6.67, "beta": 102.33}, "sites": [["In", "4e", 0, 0.2362, 0.25], ["Ga", "8f", 0.19, 0.0931, 0.7989], ["Al", "4e", 0, 0.6001, 0.25], ["Se", "8f", 0.1093, 0.4219, 0.1161], ["Se", "8f", 0.132, 0.2696, 0.6188], ["Se", "8f", 0.1292, 0.0788, 0.1113]], "relaxed_in": "r²SCAN+rVV10", "starting_structure": "a calculated one from the Alexandria database"}, "values": {"refractive_index_at_long_wavelengths": 2.88, "electronic_permittivity": 8.29, "refractive_index_at_589_nm": 3.25, "refractive_index_at_589_nm_by_polarisation": {"at 30° from a": 3.12, "along b": 3.24, "at 42° from c": 3.4}, "birefringence_at_long_wavelengths": 0.173, "birefringence_at_589_nm": 0.275, "abbe_number": null, "onset_of_direct_absorption_at_1_per_μm_eV": 1.29, "onset_above_band_gap_eV": 0.17, "onset_of_direct_absorption_at_10_per_μm_eV": 2.34, "direct_absorption_at_589_nm_per_μm": 7.1, "efficiency_of_an_ideal_solar_cell_0.5_μm_thick_by_direct_absorption_percent": 27.6}, "ground_state": {"method": "r²SCAN+rVV10", "program": "dft", "energy_above_hull_meV_per_atom": 68, "magnetic_order": "none"}, "notes_on_the_results": {"notes": ["Every transition is moved up by 0.38 eV, which makes the least direct gap 1.13 eV, as in HSE06. That is also its band gap.", "The transition across r²SCAN+rVV10's least direct gap, at Γ, is allowed: its Kane energy 2|p|²/m is 2.04 eV, as a mean over polarisations.", "Some polarisation reaches 1 per μm at 1.15 eV, and at 1.94 eV all of them do, a spread of 0.79 eV. The first polarisation lies nearly perpendicular to the bc plane and the last at 16° from c, 82° apart.", "Up to 8 eV, the mean ε₂, smoothed by 0.1 eV, has a peak of 11 at 5.8 eV.", "Light of 589 nm lies above the direct gap, so the index there is the real part of a complex one, which we haven't tested and which can change fast with the wavelength. The mean index doesn't rise from 656 nm to 486, where it is 3.19 and 3.15, so it has no Abbe number.", "Sunlight (AM1.5G) offers 43.6 mA/cm² above the band gap of 1.13 eV, of which a film 500 nm thick on a mirror, with no reflection at its front, absorbs 36.2. With only the radiative loss of a perfect absorber with that gap, a film's efficiency would be 27.6%.", "The remaining notes are on the crystal's structure and ground state.", "The crystal's relaxation moved far from the starting structure.", "At its size, the gap in r²SCAN+rVV10 is typically 20 to 40% too narrow, by our tests, and can be under half the real one."]}, "run_times": {"this_property": ["HSE06 single point with band energies (20 atoms, 36 k-points, bands at 7 k-points): 63 s on 32 vCPUs (Intel Xeon).", "r²SCAN+rVV10 single point with independent-particle optics (20 atoms, 75 k-points, 225 bands, k·p interpolation between the k-points): 74 s on 16 vCPUs (Intel Xeon).", "r²SCAN+rVV10 single point with independent-particle optics (20 atoms, 75 k-points, 1 k-point for the optics, 30 empty bands): 35 s on 16 vCPUs (Intel Xeon).", "Together these used 63 vCPU-minutes."]}}